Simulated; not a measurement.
{"formula": "Ti2VZn", "space_group": "P4/mmm", "property": "relaxed structure and formation energy", "method": {"name": "r²SCAN", "program": "dft", "known_error": "On magnetic metals in our tests, it missed measured formation enthalpies by 0.08 eV per atom and volumes by 2% on average. Its competing phases and elements may have used any of our builds. Put on one zero, their energies agreed within 0.13 meV per atom in nine of ten, but about one magnetic run in fifty ended in another state."}, "notes": ["A learned potential took the relaxation's first steps, and DFT finished it. No distortion of lower symmetry was looked for, except any that an order of spins or orbitals brings, so the crystal may be unstable against one.", "The hull is built from a list of measured and predicted phases of these elements, in the same method. Most of those were relaxed by a learned potential and then loosely by DFT, which in a few left the potential's cell as it was.", "In our tests the cohesive energies of 22 transition metals missed by 0.4 eV per atom on average, and a compound carries its elements' errors in proportion.", "The states at the Fermi level are averaged over about 0.1 eV.", "The formation energy is relative to ω-Ti (lower in r²SCAN than its usual form), bcc V and hcp Zn.", "Our list of phases has no other structure of this formula, so none was compared.", "r²SCAN can give a metal moments that are too large, or that the real one lacks, and can choose the wrong order."], "caution": "Some of these results are doubtful; see the notes after them.", "structure": {"cell": {"a": 4.403, "c": 3.244}, "sites": [["Ti", "2e", 0, 0.5, 0.5], ["V", "1a", 0, 0, 0], ["Zn", "1c", 0.5, 0.5, 0]], "relaxed_in": "r²SCAN", "before_relaxation": {"source": "a calculated one from the Alexandria database", "space_group": "P4/mmm", "cell": {"a": 3.987, "c": 3.837}, "sites": [["Ti", "2e", 0, 0.5, 0.5], ["V", "1a", 0, 0, 0], ["Zn", "1c", 0.5, 0.5, 0]]}}, "values": {"formation_energy_eV_per_atom": -0.117, "energy_above_hull_meV_per_atom": 23, "cohesive_energy_eV_per_atom": 3.99, "band_gap_eV": 0.0, "states_at_fermi_level_per_eV_per_atom": 0.64, "unenhanced_sommerfeld_coefficient_mJ_per_K2_per_mol_of_atoms": 1.51, "density_g_per_cm3": 5.6, "volume_Å3_per_atom": 15.72, "magnetic_order": "ferromagnetic", "kind_of_order_is_decided_in_this_method": true, "net_moment_μB_per_formula_unit": 2.42, "dimensions_of_bonding": 3, "is_polar": false, "nearest_neighbours_Å": {"Ti–V": 2.73, "Ti–Zn": 2.73}, "neighbours": {"Ti": "4 V at 2.73 Å, 4 Zn at 2.73 Å and 6 Ti (4 at 3.11 and 2 at 3.24 Å)", "V": "8 Ti at 2.73 Å, 4 Zn at 3.11 Å and 2 V at 3.24 Å", "Zn": "8 Ti at 2.73 Å and 4 V at 3.11 Å"}, "shortest_distances_of_other_pairs_Å": {"Zn–Zn": 3.24}, "lowest_mixture_of_other_formulas": [{"formula": "TiV2", "space_group": "I4/mmm", "share_of_atoms": 0.375, "formation_energy_eV_per_atom": -0.016, "structure_is_from": "Alexandria"}, {"formula": "Ti2Zn", "space_group": "I4/mmm", "share_of_atoms": 0.375, "formation_energy_eV_per_atom": -0.18, "structure_is_from": "the Materials Project"}, {"formula": "TiZn", "space_group": "P4/mmm", "share_of_atoms": 0.25, "formation_energy_eV_per_atom": -0.263, "structure_is_by_analogy": true}], "energy_above_that_mixture_meV_per_atom": 23}, "notes_on_the_results": {"notes": ["The crystal's relaxation moved far from the starting structure."]}, "run_times": {"relaxation_and_ground_state": ["The learned potential PET-OMat, first guess at the structure, which DFT may not use (4 atoms): 8 s on 4 vCPUs (Intel Xeon).", "r²SCAN single point, 4 runs (4 atoms, spin-polarised): from 10 s (128 k-points) to 27 s (686 k-points, light settings) on 4 vCPUs (Intel Xeon), summing to 78 s.", "r²SCAN relaxation, 2 runs (4 atoms, 588 k-points, spin-polarised): 14 s (2 steps) and 28 s (11 steps) on 4 vCPUs (Intel Xeon).", "r²SCAN relaxation, 2 runs (spin-polarised): 13 s (8 atoms, 288 k-points, 7 steps) and 14 s (4 atoms, 3,380 k-points, 5 steps) on 16 vCPUs (Intel Xeon).", "r²SCAN single point, 15 runs (light settings): from 5 s (4 atoms, 686 k-points) to 36 s (8 atoms, 384 k-points, spin-polarised) on 4 vCPUs (Intel Xeon), summing to 4.1 min.", "r²SCAN single point, 4 runs (spin-polarised): from 10 s (16 atoms, 196 k-points, light settings) to 35 s (16 atoms, 256 k-points, light settings) on 16 vCPUs (Intel Xeon), summing to 74 s.", "r²SCAN single point with band energies (4 atoms, 3,380 k-points, bands at 312 k-points, spin-polarised): 12 s on 16 vCPUs (Intel Xeon).", "Together these used 55 vCPU-minutes."]}}